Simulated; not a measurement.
{"formula": "Ba2DyBiO6", "space_group": "Fm-3m", "property": "Seebeck coefficient against doping and temperature", "of": {"carriers": "electrons"}, "method": {"name": "Boltzmann equation at a constant relaxation time, on r²SCAN's bands with spin–orbit coupling", "program": "VASP 6.6.1 and BoltzTraP2 26.3.1", "known_error": "In our only tests with gaps over 1 eV in r²SCAN, on three oxides and TiCoSb, whose gaps reach 2.2 eV, it fell short of all 14 measured coefficients, typically by a third."}, "notes": ["The bands are VASP's, with its own PAW files, since our DFT code can't give spin–orbit coupling with the PAW files that we made to hold 4f in the core. So their gap without the coupling can differ from the ground state's.", "BoltzTraP2 interpolated the bands from 88 k-points that symmetry leaves distinct, and misses further points near the edges by about 1 meV.", "Each mass is that of one parabolic band with as many electrons and the same conductivity or Seebeck coefficient.", "While one sign of carrier conducts, the coefficient depends on how the relaxation time changes with energy, and not on its length. The second set of values has scattering in proportion to the density of states, which in doped crystals missed measurements by more, nearly always falling short, and sometimes had the wrong sign.", "The highest power factor is sought among the dopings of 10¹⁷ to 10²¹ per cm³ that give the coefficient the carriers' own sign, and leave the Fermi level within 0.5 eV of the gap.", "Doping only moves the Fermi level in the static crystal's bands, which is crude at 10²¹ per cm³. Phonon drag and polarons are left out, and whether the crystal can be so doped or so heated isn't calculated.", "The remaining notes are on the crystal's structure and ground state.", "A real form can lie above another if it is made at high pressure or temperature. DFT can also misrank two forms, as r²SCAN puts rutile above anatase, and hcp Co above bcc.", "Dy is calculated as trivalent, with its 4f electrons held in the core, so their moment and levels are left out. Its PAW file is pslibrary's, regenerated with an added f projector that was set by agreement with VASP.", "The gap in r²SCAN is usually too narrow, but the 4f levels that are left out, above all Pr's and Tb's, can really lie inside a wide gap, and make the real one narrower still.", "The ground state's values with spin–orbit coupling are our DFT code's without it, plus the changes that VASP finds in r²SCAN, since our DFT code can't add it with our PAW files that hold 4f electrons in the core."], "values": {"net_doping_per_cm3": [1e+18, 1e+19, 1e+20, 1e+21], "seebeck_coefficient_microvolt_per_K": {"300 K": [-498, -304, -133, -35], "600 K": [-596, -399, -210, -69], "900 K": [-652, -454, -261, -98]}, "seebeck_coefficient_with_scattering_by_density_of_states_microvolt_per_K": {"300 K": [-397, -216, -89, -12], "600 K": [-524, -329, -153, -26], "900 K": [-585, -387, -199, -43]}, "conductivity_over_relaxation_time_1e18_per_ohm_m_s": {"300 K": [0.063, 0.62, 6.0, 48], "600 K": [0.058, 0.58, 5.6, 46], "900 K": [0.053, 0.53, 5.2, 43]}, "fermi_level_above_the_conduction_band_bottom_eV": {"300 K": [-0.07, -0.01, 0.08, 0.31], "600 K": [-0.21, -0.09, 0.04, 0.29], "900 K": [-0.38, -0.2, -0.01, 0.27]}, "conductivity_mass_in_electron_masses": {"300 K": [0.45, 0.45, 0.47, 0.59], "600 K": [0.49, 0.49, 0.5, 0.61], "900 K": [0.53, 0.53, 0.54, 0.65]}, "seebeck_mass_in_electron_masses": {"300 K": [1.0, 1.1, 1.1, 1.2], "600 K": [1.1, 1.1, 1.1, 1.2], "900 K": [1.1, 1.1, 1.1, 1.2]}, "highest_power_factor_over_relaxation_time_1e10_W_per_m_K2_s": {"300 K": 11, "600 K": 28, "900 K": 47}, "doping_at_that_power_factor_per_cm3": {"300 K": 1e+20, "600 K": 3e+20, "900 K": 4e+20}, "seebeck_coefficient_at_that_power_factor_microvolt_per_K": {"300 K": -128, "600 K": -139, "900 K": -150}, "gap_of_these_bands_eV": 2.77}, "structure": {"cell": {"a": 8.605}, "sites": [["Ba", "8c", 0.25, 0.25, 0.25], ["Dy", "4a", 0, 0, 0], ["Bi", "4b", 0.5, 0.5, 0.5], ["O", "24e", 0.2571, 0, 0]], "relaxed_in": "r²SCAN", "starting_structure": "a measured one from the Crystallography Open Database"}, "ground_state": {"method": "r²SCAN", "program": "our DFT code", "energy_above_hull_meV_per_atom": 6, "magnetic_order_without_4f_moments": "none"}, "notes_on_the_results": {"notes": ["The bands have a gap of 2.77 eV, against a gap of 2.76 eV without spin–orbit coupling. The 4f electrons of Dy are held in the core. That leaves out their moments, which would scatter the carriers, and their levels, which may lie in the gap and trap them.", "Within 0.3 eV of their bottom, the conduction bands have minima at Γ (one valley) and at X (3 valleys, 0.02 eV higher). Valleys with a barrier of under 15 meV between them count as one.", "The remaining notes are on the crystal's structure and ground state.", "The crystal lies 6 meV per atom above another structure of this formula, one built by analogy with a form of Ba₂TbBiO₆, in space group C2/m."]}, "run_times": {"this_property": ["VASP, r²SCAN single point, 2 runs (10 atoms): 55 s (3×3×3 k-mesh, light settings) and 61 s (5×5×5 k-mesh) on 4 vCPUs (Intel Xeon).", "VASP, r²SCAN single point with band energies (10 atoms, 4×4×4 k-mesh, bands at 43 k-points): 4.7 min on 4 vCPUs (Intel Xeon).", "VASP, r²SCAN+SOC single point with band energies, 3 runs (10 atoms, 4×4×4 k-mesh): from 4.4 min (bands at 16 k-points) to 7.5 min (bands at 67 k-points) on 16 vCPUs, summing to 17 min.", "BoltzTraP2, band interpolation and Boltzmann transport (10 atoms, 10 bands, 88 irreducible k-points): 5 s on 4 vCPUs (AMD EPYC).", "BoltzTraP2, band interpolation and search for valleys (10 atoms, 10 bands, 88 irreducible k-points): 3 s on 4 vCPUs (AMD EPYC).", "Together these used 4.9 vCPU-hours."]}}